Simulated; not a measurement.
{"formula": "CaCu3Ir4O12", "space_group": "Im-3", "property": "vacancy", "of": {"defect": "Ca vacancy", "charge": 0}, "method": {"name": "r²SCAN supercell, relaxed in a fixed cell", "program": "dft", "known_error": "In 25 pure metals the vacancy's energy was 0.3 eV from the measured one on average and up to 1.1 eV off; no alloy or metallic compound was checked, and of magnetic compounds only two oxides, whose O vacancies were 0.3 and 0.9 eV too high."}, "notes": ["It is in a ferrimagnetic supercell of 80 atoms that repeats every 10.5 Å.", "In the compound the chemical potential of Ca is at most its element's, and wherever it is lower, the vacancy costs less by as much.", "The values leave out spin–orbit coupling.", "The remaining notes are on the crystal's structure and ground state.", "r²SCAN binds monovalent Cu in oxides too weakly against divalent Cu and the metal, by about 0.1 eV for each Cu atom in our test against measurement. So it makes Cu₂O unstable against CuO and Cu, though the real one is stable.", "Without a U, r²SCAN can turn an insulating oxide or halide with moments into a metal.", "The magnetic orders were compared without spin–orbit coupling, which is strong on Ir, and can change which is lowest.", "r²SCAN can give a metal moments that are too large, or that the real one lacks, and can choose the wrong order."], "caution": "The crystal's structure or ground state is in some doubt; see the notes after the results.", "values": {"formation_energy_with_its_atom_put_in_its_element_eV": 6.28, "the_same_with_no_atom_moved_eV": 7.1, "element_as": "fcc Ca (space group Fm-3m)", "change_of_net_moment_muB": 2.2}, "structure": {"cell": {"a": 7.458}, "sites": [["Ca", "2a", 0, 0, 0], ["Cu", "6b", 0, 0.5, 0.5], ["Ir", "8c", 0.25, 0.25, 0.25], ["O", "24g", 0, 0.1701, 0.3072]], "relaxed_in": "r²SCAN", "starting_structure": "a calculated one from the Materials Project"}, "ground_state": {"method": "r²SCAN", "program": "dft", "energy_above_hull_meV_per_atom": 61, "magnetic_order": "ferrimagnetic", "kind_of_order_is_decided_in_this_method": false}, "notes_on_the_results": {"notes": ["Relaxing moves the nearest atoms: 12 O by 0.11 Å outwards.", "A learned potential (PET-OMat) gave DFT its first guess, and found no other low minimum by pushing the atoms around this vacancy.", "The remaining notes are on the crystal's structure and ground state.", "The magnetic order is undecided, since the lowest states are too close to rank with confidence.", "Spin–orbit coupling takes the ground state's density of states at the Fermi level from 0.34 to 0.48 per eV per atom."]}, "run_times": {"this_property": ["The learned potential PET-OMat, relaxations of a supercell with a vacancy (79 atoms, 1 defect position): 69 s on 16 vCPUs (AMD EPYC).", "r²SCAN relaxation in a fixed cell, 2 runs (3×3×3 k-mesh, spin-polarised, 4 steps): 33 s (79 atoms) and 34 s (80 atoms) on 16 vCPUs (AMD EPYC).", "r²SCAN single point, 3 runs (spin-polarised): from 18 s (20 atoms, 864 k-points) to 1.9 min (79 atoms, 6×6×6 k-mesh) on 16 vCPUs, summing to 2.5 min.", "r²SCAN single point (20 atoms, 108 k-points, spin-polarised): 16 s on 4 vCPUs (AMD EPYC).", "Together these used 77 vCPU-minutes.", "Its runs, timed or not, include those on the perfect crystal, but not any shared ones behind its element's energy."]}}